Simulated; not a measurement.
{"formula": "LaTmS3", "space_group": "P2_1/m", "property": "electric field gradients and quadrupole couplings", "method": {"name": "r²SCAN", "program": "our DFT code", "known_error": "In our tests on 74 crystals, 83 quadrupole couplings of various elements lay typically 10% from the measured ones, and within 25% four times in five, though small ones can be far off."}, "notes": ["The gradients are for atoms at rest. Vzz is the tensor's principal value of largest size. A coupling is the size of eQVzz/h, for the isotope's tabulated quadrupole moment Q (Stone, IAEA, INDC(NDS)-0833, 2021). A site's number counts its element's sites in the structure's order.", "Any hyperfine field from the 4f moments of Tm is left out.", "The remaining notes are on the crystal's structure and ground state.", "A real form can lie above another if it is made at high pressure or temperature. DFT can also misrank two forms, as r²SCAN puts rutile above anatase, and hcp Co above bcc.", "Tm is calculated as trivalent, with its 4f electrons held in the core, so their moment and levels are left out. Its PAW file is pslibrary's, regenerated with an added f projector that was set by agreement with VASP.", "Tm's empty 4f level may really lie below the conduction band, and narrow the gap."], "caution": "Some of these results are doubtful; see the notes after them.", "values": {"sites": {"La1": {"Vzz_1e21_V_per_m2": 7.24, "asymmetry": 0.0, "Vzz_axis": "at 79° to its shortest bond (to S)", "isotope": "139La", "quadrupole_coupling_size_MHz": 36.0, "highest_NQR_line_MHz": 7.72}, "La2": {"Vzz_1e21_V_per_m2": 2.88, "asymmetry": 0.15, "Vzz_axis": "at 46° to its shortest bond (to S)", "isotope": "139La", "quadrupole_coupling_size_MHz": 14.4, "highest_NQR_line_MHz": 3.07}, "La3": {"Vzz_1e21_V_per_m2": -5.39, "asymmetry": 0.83, "Vzz_axis": "at 23° to its shortest bond (to S)", "isotope": "139La", "quadrupole_coupling_size_MHz": 26.8, "highest_NQR_line_MHz": 5.33}, "La4": {"Vzz_1e21_V_per_m2": 8.5, "asymmetry": 0.54, "Vzz_axis": "at 87° to its shortest bond (to S)", "isotope": "139La", "quadrupole_coupling_size_MHz": 42.3, "highest_NQR_line_MHz": 8.8}, "Tm1": {"Vzz_1e21_V_per_m2": null}, "Tm2": {"Vzz_1e21_V_per_m2": null}, "Tm3": {"Vzz_1e21_V_per_m2": null}, "Tm4": {"Vzz_1e21_V_per_m2": null}, "S1": {"Vzz_1e21_V_per_m2": -1.94, "asymmetry": 0.5, "isotope": "33S", "quadrupole_coupling_size_MHz": 3.26, "highest_NQR_line_MHz": 1.7}, "S2": {"Vzz_1e21_V_per_m2": -2.7, "asymmetry": 0.47, "isotope": "33S", "quadrupole_coupling_size_MHz": 4.54, "highest_NQR_line_MHz": 2.35}, "S3": {"Vzz_1e21_V_per_m2": 2.22, "asymmetry": 0.6, "isotope": "33S", "quadrupole_coupling_size_MHz": 3.73, "highest_NQR_line_MHz": 1.97}, "S4": {"Vzz_1e21_V_per_m2": -3.03, "asymmetry": 0.6, "isotope": "33S", "quadrupole_coupling_size_MHz": 5.09, "highest_NQR_line_MHz": 2.69}, "S5": {"Vzz_1e21_V_per_m2": 3.18, "asymmetry": 0.96, "isotope": "33S", "quadrupole_coupling_size_MHz": 5.34, "highest_NQR_line_MHz": 3.05}, "S6": {"Vzz_1e21_V_per_m2": -1.29, "asymmetry": 0.62, "isotope": "33S", "quadrupole_coupling_size_MHz": 2.16, "highest_NQR_line_MHz": 1.15}, "S7": {"Vzz_1e21_V_per_m2": -3.64, "asymmetry": 0.34, "isotope": "33S", "quadrupole_coupling_size_MHz": 6.1, "highest_NQR_line_MHz": 3.11}, "S8": {"Vzz_1e21_V_per_m2": -3.87, "asymmetry": 0.35, "isotope": "33S", "quadrupole_coupling_size_MHz": 6.49, "highest_NQR_line_MHz": 3.31}, "S9": {"Vzz_1e21_V_per_m2": 1.66, "asymmetry": 0.86, "isotope": "33S", "quadrupole_coupling_size_MHz": 2.79, "highest_NQR_line_MHz": 1.56}, "S10": {"Vzz_1e21_V_per_m2": -3.93, "asymmetry": 0.2, "isotope": "33S", "quadrupole_coupling_size_MHz": 6.59, "highest_NQR_line_MHz": 3.32}, "S11": {"Vzz_1e21_V_per_m2": -2.14, "asymmetry": 0.6, "isotope": "33S", "quadrupole_coupling_size_MHz": 3.58, "highest_NQR_line_MHz": 1.9}, "S12": {"Vzz_1e21_V_per_m2": -2.5, "asymmetry": 0.53, "isotope": "33S", "quadrupole_coupling_size_MHz": 4.19, "highest_NQR_line_MHz": 2.19}}}, "structure": {"cell": {"a": 11.059, "b": 3.995, "c": 21.567, "beta": 101.27}, "sites": [["La", "2e", 0.0912, 0.25, 0.3656], ["La", "2e", 0.2, 0.25, 0.0359], ["La", "2e", 0.3098, 0.25, 0.2339], ["La", "2e", 0.699, 0.25, 0.2654], ["Tm", "2e", 0.028, 0.25, 0.8497], ["Tm", "2e", 0.1828, 0.25, 0.5465], ["Tm", "2e", 0.4472, 0.25, 0.9168], ["Tm", "2e", 0.5219, 0.25, 0.5867], ["S", "2e", 0.0349, 0.25, 0.2296], ["S", "2e", 0.1253, 0.25, 0.6618], ["S", "2e", 0.2535, 0.25, 0.8262], ["S", "2e", 0.3659, 0.25, 0.4648], ["S", "2e", 0.4564, 0.25, 0.1342], ["S", "2e", 0.4922, 0.25, 0.7192], ["S", "2e", 0.6414, 0.25, 0.0138], ["S", "2e", 0.6566, 0.25, 0.4022], ["S", "2e", 0.7463, 0.25, 0.6716], ["S", "2e", 0.7954, 0.25, 0.8648], ["S", "2e", 0.9127, 0.25, 0.534], ["S", "2e", 0.9424, 0.25, 0.058]], "relaxed_in": "r²SCAN", "starting_structure": "a calculated one from the Materials Project"}, "ground_state": {"method": "r²SCAN", "program": "our DFT code", "energy_above_hull_meV_per_atom": 6, "magnetic_order_without_4f_moments": "none"}, "notes_on_the_results": {"notes": ["In 10²¹ V/m², Vzz comes out as +7.41 (asymmetry 0.99) at Tm1, −6.82 (asymmetry 0.68) at Tm2, +8.31 (asymmetry 0.87) at Tm3 and −5.0 (asymmetry 0.25) at Tm4. That isn't given as a value, since the 4f electrons are frozen as a round shell, which leaves out their own gradient.", "Where the asymmetry is near 1, Vzz's sign and axis say little.", "The remaining notes are on the crystal's structure and ground state.", "The crystal lies 6 meV per atom above another structure of this formula, a measured one (COD 4001294) in space group Pnma.", "At its size, the gap in r²SCAN is typically 20 to 40% too narrow, by our tests, and can be under half the real one."]}, "run_times": {"this_property": ["Our DFT code, r²SCAN single point with electric field gradients (40 atoms, 48 k-points): 36 s on 16 vCPUs (AMD EPYC)."]}}